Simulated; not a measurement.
{"formula": "CePdSb", "space_group": "P6_3/mmc", "property": "Bader charges", "method": {"name": "r²SCAN, with Bader's analysis of the density", "program": "our DFT code", "known_error": "In our tests on over 100 crystals, our DFT code's and VASP's mean charges of an element differed by 0.01 e in the median, and by about 0.3 e at most, in perchlorates, where our DFT code's match a calculation with all the electrons."}, "notes": ["A Bader charge is not an oxidation state: in a salt it's usually smaller, and in an alloy it also counts how the atoms share the space.", "Our own script averages the atoms' charges, and gives any maximum of the density on a bond between two like atoms of a non-metal or metalloid to those atoms.", "The values leave out spin–orbit coupling.", "The remaining notes are on the crystal's structure and ground state.", "r²SCAN leaves the 4f electron of trivalent Ce at the Fermi level, which can make an insulator a metal. A partly filled 4f shell has several states in r²SCAN, and a calculation can end in one that is up to 0.1 eV per atom above the lowest.", "In our tests on intermetallic compounds and pnictides of trivalent Ce, HSE06 closed so narrow a gap in about half, and widened it in most others. So the gap in r²SCAN can be too wide as well as too narrow, and the crystal may be a metal.", "r²SCAN can choose the wrong magnetic order, or give one to a crystal that really has none."], "caution": "The crystal's structure or ground state is in some doubt; see the notes after the results.", "values": {"mean_charges_e": {"Ce": 1.59, "Pd": -0.83, "Sb": -0.76}, "mean_basin_volumes_Å3": {"Ce": 21.8, "Pd": 23.4, "Sb": 29.4}}, "structure": {"cell": {"a": 4.608, "c": 8.114}, "sites": [["Ce", "2a", 0, 0, 0], ["Pd", "2c", "1/3", "2/3", 0.25], ["Sb", "2d", "1/3", "2/3", 0.75]], "relaxed_in": "r²SCAN", "starting_structure": "a calculated one from the Materials Project"}, "ground_state": {"method": "r²SCAN", "program": "our DFT code", "energy_above_hull_meV_per_atom": 0, "magnetic_order": "antiferromagnetic", "kind_of_order_is_decided_in_this_method": false}, "notes_on_the_results": {"notes": ["The remaining notes are on the crystal's structure and ground state.", "The magnetic order is undecided, since the lowest states are too close to rank with confidence."]}, "run_times": {"this_property": ["Our DFT code, r²SCAN single point with Bader charges (12 atoms, 432 k-points, spin-polarised): 2.3 min on 16 vCPUs (AMD EPYC)."]}}